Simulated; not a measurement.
{"formula": "BaPd4Si2", "space_group": "P4_2/mnm", "property": "electric field gradients and quadrupole couplings", "method": {"name": "r²SCAN", "program": "our DFT code", "known_error": "In our tests on 74 crystals, 83 quadrupole couplings of various elements lay typically 10% from the measured ones, and within 25% four times in five, though small ones can be far off."}, "notes": ["The gradients are for atoms at rest. Vzz is the tensor's principal value of largest size. A coupling is the size of eQVzz/h, for the isotope's tabulated quadrupole moment Q (Stone, IAEA, INDC(NDS)-0833, 2021).", "The gradient at Pd is what is left of large parts that cancel. In our repeats of gradients over 0.3 × 10²¹ V/m² that passed our other checks, our DFT code's and VASP's sizes differed by over a quarter at 3 of 36 sites of Pd and 12 of 55 of Pt."], "caution": "Some of these results are doubtful; see the notes after them.", "structure": {"cell": {"a": 8.18, "c": 3.732}, "sites": [["Ba", "2a", 0, 0, 0], ["Pd", "8i", 0.1674, 0.5848, 0], ["Si", "4f", 0.271, 0.271, 0]], "relaxed_in": "r²SCAN", "starting_structure": "a guess, made by putting other elements into a known structure and scaling its cell"}, "values": {"sites": {"Ba": {"Vzz_1e21_V_per_m2": 9.31, "asymmetry": 0.74, "Vzz_axis": "along c", "isotope": "137Ba", "quadrupole_coupling_size_MHz": 53.1, "highest_NQR_line_MHz": 28.9}, "Pd": {"Vzz_1e21_V_per_m2": -4.03, "asymmetry": 0.67, "isotope": "105Pd", "quadrupole_coupling_size_MHz": 64.3, "highest_NQR_line_MHz": 18.0}, "Si": {"Vzz_1e21_V_per_m2": 1.68, "asymmetry": 0.53}}}, "ground_state": {"method": "r²SCAN", "program": "our DFT code", "energy_above_hull_meV_per_atom": 131, "magnetic_order": "none"}, "notes_on_the_results": {"notes": ["At Pd and Si, a coarser mesh of k-points may change the gradient by up to a quarter, or by 0.04 × 10²¹ V/m² where it is small."]}, "run_times": {"this_property": ["Our DFT code, r²SCAN single point with electric field gradients (14 atoms, 792 k-points): 13 s on 16 vCPUs (AMD EPYC).", "Our DFT code, r²SCAN single point with electric field gradients (14 atoms, 350 k-points): 25 s on 4 vCPUs (AMD EPYC).", "Together these used 5.1 vCPU-minutes."]}}